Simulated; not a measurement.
{"formula": "Ag6Mo10O33", "space_group": "P-1", "property": "the electronic and static permittivities, Born charges and optical vibrations at Γ", "method": {"name": "the dielectric response, starting from the crystal as relaxed in r²SCAN", "program": "our DFT code", "run_in": "r²SCAN", "as_run": ["Our DFT code calculated the response to a field and the vibrations at Γ by perturbation theory in r²SCAN, for the relaxed crystal."], "by_quantity": ["birefringence: r²SCAN, of the electrons alone, at long wavelengths; in size", "refractive index: r²SCAN, of the electrons alone, at long wavelengths"], "in_general": "Perturbation theory gives the electronic permittivity and, except in most magnets, the Born charges. Where it can't take the ground state's functional, another stands in. Harmonic vibrations give the ions' part. Against measurements, r²SCAN's electronic permittivity was typically 5% off (HSE06's 2%), at worst 31% high or 66% low, and the top frequency 3%. Across 120 crystals, r²SCAN's static permittivity was typically 4% off below 20, and 21% above. Our DFT code gives the electrons' response and force constants. A repeat uses VASP. Our own scripts take slopes where runs give only forces or Berry phases, impose symmetry and sum rules, find the modes, and apply Gonze and Lee's formulas."}, "notes": ["Our DFT code calculated the response to a field and the vibrations at Γ by perturbation theory in r²SCAN, for the relaxed crystal."], "structure": {"cell": {"a": 7.527, "b": 8.18, "c": 11.269, "alpha": 83.68, "beta": 77.36, "gamma": 74.75}, "sites": [["Ag", "2i", 0.1606, 0.478, 0.2098], ["Ag", "2i", 0.347, 0.0146, 0.2474], ["Ag", "2i", 0.494, 0.4472, 0.7621], ["Mo", "2i", 0.0678, 0.7647, 0.5074], ["Mo", "2i", 0.1505, 0.2041, 0.97], ["Mo", "2i", 0.182, -0.0007, 0.6842], ["Mo", "2i", 0.2904, 0.797, 0.9836], ["Mo", "2i", 0.4348, 0.2281, 0.4922], ["O", "1a", 0, 0, 0], ["O", "2i", 0.0302, 0.0115, 0.3764], ["O", "2i", 0.0373, 0.6201, 0.6264], ["O", "2i", 0.0993, 0.1713, 0.7742], ["O", "2i", 0.1054, 0.6686, 0.0218], ["O", "2i", 0.1787, 0.2122, 0.1181], ["O", "2i", 0.1778, 0.6512, 0.3814], ["O", "2i", 0.1864, 0.1756, 0.5188], ["O", "2i", 0.215, 0.8273, 0.7879], ["O", "2i", 0.2574, 0.3539, 0.8887], ["O", "2i", 0.2937, 0.8242, 0.5303], ["O", "2i", 0.327, 0.8006, 0.1301], ["O", "2i", 0.3484, 0.0065, 0.9208], ["O", "2i", 0.3915, 0.3826, 0.5917], ["O", "2i", 0.4049, 0.3306, 0.3531], ["O", "2i", 0.4432, 0.0148, 0.6216], ["O", "2i", 0.4839, 0.6509, 0.9147]], "relaxed_in": "r²SCAN", "starting_structure": "a calculated one from the Materials Project"}, "values": {"electronic_permittivity": 5.0, "static_permittivity": 19.1, "refractive_index": 2.236, "birefringence": 0.173, "lowest_optical_vibration_at_Γ_in_cm⁻¹": 30, "highest_vibration_at_Γ_without_the_longitudinal_shift_in_cm⁻¹": 975, "highest_vibration_at_Γ_with_the_longitudinal_shift_in_cm⁻¹": 977}, "notes_on_the_results": {"notes": ["Electronic permittivity ε∞, with the ions held: principal values of 4.53, 5.17 and 5.30, with a mean of 5.00. Well below the gap and above the vibrations, the mean gives a refractive index of 2.236, and the birefringence is 0.173.", "Born charges in e, as means over directions, with their range over an element's sites: Ag +1.29 to +1.55, Mo +4.85 to +5.62, O −2.80 to −1.24.", "Static permittivity, with the ions free and the cell held: principal values of 11.6, 15.7 and 29.9, with a mean of 19.1. Of the 14.1 that the ions add to the mean, 2.65 comes from the vibration at 34 cm⁻¹ (kinetic energy 70% Ag, 18% Mo and 12% O). The lowest vibration that adds 0.1 or more is at 30 cm⁻¹ (70% Ag, 17% Mo and 13% O), and adds 0.69. The polar vibrations' mean frequency, weighted by what each adds and taken over inverse squares, is 56 cm⁻¹.", "Optical vibrations at Γ, without the longitudinal shift, run from 30 to 975 cm⁻¹, and number 144. The lowest one's kinetic energy is 70% Ag, 17% Mo and 13% O, and the highest one's 89% O and 11% Mo. With the field that a long polar wave brings, the highest frequency in any direction is 977 cm⁻¹, and that vibration's kinetic energy is 84% O and 16% Mo."]}, "run_times": {"this_calculation": ["Our DFT code, r²SCAN DFPT Γ-point phonons, permittivity and Born charges with their ground state (49 atoms, 32 k-points, further k-points of its own for the field's response): 8.8 min on 16 vCPUs (AMD EPYC).", "Our DFT code, r²SCAN DFPT Γ-point phonons with their ground state (49 atoms, 96 k-points): 34 min on 16 vCPUs (AMD EPYC).", "Together these used 11 vCPU-hours."]}}